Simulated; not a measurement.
{"formula": "Sc3Fe2Ge3", "space_group": "Cmcm", "property": "plasma frequency and Fermi velocity", "method": {"name": "r²SCAN", "program": "The DFT code and BoltzTraP2 26.3.1", "known_error": "In our tests on 28 metals, its plasma frequencies missed the measured ones by 13% in the median and were mostly too high, most of all in the magnets Fe and FeSn, at 1.7 and 2.6 times the measured."}, "notes": ["BoltzTraP2 interpolated the bands from 363 irreducible k-points. The sums over the Fermi surface are at 300 K, without spin–orbit coupling. The plasma frequency is Drude's, unscreened. All electrons are taken to have one mean free path λ, which isn't calculated. Correlations that make electrons heavier are left out.", "These are the figures of the magnetic order that is given, and can change much with that order.", "The remaining notes are on the crystal's structure and ground state.", "r²SCAN puts the magnetic metals Cr, Fe and Co too low in energy beside many of their compounds, so one that has been made can seem unstable, most of all where that element is among its competing phases.", "r²SCAN can give a metal moments that are too large, or that the real one lacks, and can choose the wrong order."], "structure": {"cell": {"a": 4.01, "b": 10.223, "c": 13.331}, "sites": [["Sc", "4c", 0, 0.1424, 0.25], ["Sc", "8f", 0, 0.4195, 0.1136], ["Fe", "8f", 0, 0.2797, 0.5856], ["Ge", "4c", 0, 0.8408, 0.25], ["Ge", "8f", 0, 0.112, 0.0432]], "relaxed_in": "r²SCAN", "starting_structure": "a calculated one from the Open Quantum Materials Database"}, "values": {"plasma_frequency_eV": 1.89, "rms_fermi_velocity_1e5_m_per_s": 2.35, "resistivity_times_mean_free_path_1e-16_ohm_m2": 35.2, "lowest_plasma_frequency_eV": 0.86, "highest_plasma_frequency_eV": 2.28, "resistivity_times_mean_free_path_along_best_axis_1e-16_ohm_m2": 25.3, "resistivity_times_mean_free_path_along_worst_axis_1e-16_ohm_m2": 141}, "ground_state": {"method": "r²SCAN", "program": "dft", "energy_above_hull_meV_per_atom": 53, "magnetic_order": "antiferromagnetic"}, "notes_on_the_results": {"notes": ["The plasma frequency is 2.28 eV along a, 2.20 along b and 0.86 along c, with a root mean square of 1.89. On their own k-mesh, these sums have 0.42 states per eV and atom at the Fermi level.", "The resistivity times λ is 25.3 × 10⁻¹⁶ Ω m² along a, 25.8 along b and 141 along c, with a harmonic mean of 35.2."]}, "run_times": {"this_property": ["r²SCAN single point with band energies, 5 runs (16 atoms, 384 k-points, spin-polarised): from 70 s (bands at 60 k-points) to 3.0 min (bands at 320 k-points) on 16 vCPUs (AMD EPYC), summing to 11 min.", "BoltzTraP2, band interpolation and Boltzmann transport, 3 runs (16 atoms, 18 bands): from 3 s (60 irreducible k-points) to 4 s (363 irreducible k-points) on 4 vCPUs (Intel Xeon), summing to 11 s.", "Together these used 2.9 vCPU-hours."]}}